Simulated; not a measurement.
{"formula": "AgS2O6F2", "space_group": "P2_1/c", "property": "infrared spectrum", "method": {"name": "r²SCAN, from the harmonic vibrations at Γ and the Born charges, with those charges from Berry phases, and with the electronic permittivity in HSE06", "program": "dft", "known_error": "In our tests of r²SCAN on 200 measured infrared and Raman lines of 41 crystals, half of the frequencies were within 1.6% and nine in ten within 7%, soft ones worst, but no intensity was compared with a measurement; none of those tests was on a magnet."}, "notes": ["In our tests HSE06's electronic permittivity was 5% below the measured one in MnO, and 7 to 25% below PBEsol+U's in four oxides.", "By symmetry, the optical modes are 30Ag + 30Bg, seen in Raman spectra alone; and 35Au + 34Bu, seen in infrared spectra alone.", "Only a few kinds of bond are examined in naming a mode's motion, so it may also stretch others.", "The lines are at their harmonic, transverse frequencies. Stability away from Γ wasn't calculated. Intensities are areas, averaged over directions and for a mole of the formula as it's written. A relative one has the largest as 100, and is null where symmetry forbids the line. Brackets give the direction of the field that is absorbed. Only the main shares of the kinetic energy are given.", "The remaining notes are on the crystal's structure and ground state.", "r²SCAN can choose the wrong magnetic order, or give one to a crystal that really has none."], "caution": "Some of these results are doubtful; see the notes after them.", "structure": {"cell": {"a": 10.24, "b": 7.819, "c": 8.965, "beta": 113.46}, "sites": [["Ag", "2a", 0, 0, 0], ["Ag", "2d", 0.5, 0, 0.5], ["S", "4e", 0.1467, 0.2193, 0.3306], ["S", "4e", 0.344, 0.7344, 0.2034], ["O", "4e", 0.0255, 0.2045, 0.174], ["O", "4e", 0.1465, 0.1186, 0.9108], ["O", "4e", 0.2101, 0.6906, 0.6798], ["O", "4e", 0.282, 0.1744, 0.3311], ["O", "4e", 0.3515, 0.6641, 0.0567], ["O", "4e", 0.4709, 0.6641, 0.7957], ["F", "4e", 0.114, 0.0833, 0.4392], ["F", "4e", 0.3585, 0.5747, 0.3134]], "relaxed_in": "r²SCAN", "starting_structure": "a calculated one from the Materials Project"}, "values": {"infrared_active_lines": 69, "strongest_line_cm-1": 1136, "its_intensity_km_per_mol": 1732, "total_intensity_km_per_mol": 7663, "highest_polar_longitudinal_frequency_cm-1": 1347, "lines": [{"frequency_cm-1": 35, "symmetry": "Bu (⊥ b)", "relative_intensity": 0, "raman_active": false, "kinetic_energy": "Ag 38%, O 26%, F 20%"}, {"frequency_cm-1": 39, "symmetry": "Au (∥ b)", "relative_intensity": 0, "raman_active": false, "kinetic_energy": "O 36%, Ag 33%, F 21%"}, {"frequency_cm-1": 43, "symmetry": "Bu (⊥ b)", "relative_intensity": 0, "raman_active": false, "kinetic_energy": "O 37%, Ag 30%, F 26%"}, {"frequency_cm-1": 47, "symmetry": "Au (∥ b)", "relative_intensity": 0, "raman_active": false, "kinetic_energy": "O 35%, Ag 33%, F 17%"}, {"frequency_cm-1": 47, "symmetry": "Ag", "relative_intensity": null, "raman_active": true, "kinetic_energy": "O 48%, S 31%, F 20%", "motion": "shifts SO₃F groups"}, {"frequency_cm-1": 51, "symmetry": "Ag", "relative_intensity": null, "raman_active": true, "kinetic_energy": "O 43%, F 34%, S 23%", "motion": "shifts SO₃F groups"}, {"frequency_cm-1": 55, "symmetry": "Au (∥ b)", "relative_intensity": 0, "raman_active": false, "kinetic_energy": "Ag 48%, O 28%"}, {"frequency_cm-1": 55, "symmetry": "Bg", "relative_intensity": null, "raman_active": true, "kinetic_energy": "O 51%, F 41%", "motion": "turns SO₃F groups"}, {"frequency_cm-1": 57, "symmetry": "Bg", "relative_intensity": null, "raman_active": true, "kinetic_energy": "F 53%, O 40%", "motion": "turns SO₃F groups"}, {"frequency_cm-1": 59, "symmetry": "Bu (⊥ b)", "relative_intensity": 0, "raman_active": false, "kinetic_energy": "F 41%, O 38%, Ag 17%", "motion": "turns SO₃F groups"}, {"frequency_cm-1": 64, "symmetry": "Bu (⊥ b)", "relative_intensity": 0, "raman_active": false, "kinetic_energy": "O 34%, Ag 30%, F 24%"}, {"frequency_cm-1": 64, "symmetry": "Ag", "relative_intensity": null, "raman_active": true, "kinetic_energy": "O 63%, F 29%", "motion": "turns SO₃F groups"}, {"frequency_cm-1": 68, "symmetry": "Au (∥ b)", "relative_intensity": 0, "raman_active": false, "kinetic_energy": "Ag 34%, O 33%, F 21%"}, {"frequency_cm-1": 71, "symmetry": "Ag", "relative_intensity": null, "raman_active": true, "kinetic_energy": "F 40%, O 38%, S 21%", "motion": "shifts SO₃F groups"}, {"frequency_cm-1": 73, "symmetry": "Bu (⊥ b)", "relative_intensity": 0, "raman_active": false, "kinetic_energy": "O 45%, Ag 32%"}, {"frequency_cm-1": 75, "symmetry": "Bg", "relative_intensity": null, "raman_active": true, "kinetic_energy": "O 50%, F 31%, S 19%", "motion": "shifts SO₃F groups"}, {"frequency_cm-1": 76, "symmetry": "Au (∥ b)", "relative_intensity": 0, "raman_active": false, "kinetic_energy": "O 43%, Ag 38%"}, {"frequency_cm-1": 80, "symmetry": "Bg", "relative_intensity": null, "raman_active": true, "kinetic_energy": "O 40%, F 38%, S 22%", "motion": "shifts SO₃F groups"}, {"frequency_cm-1": 81, "symmetry": "Au (∥ b)", "relative_intensity": 0, "raman_active": false, "kinetic_energy": "F 39%, O 36%, Ag 20%", "motion": "turns SO₃F groups"}, {"frequency_cm-1": 85, "symmetry": "Ag", "relative_intensity": null, "raman_active": true, "kinetic_energy": "O 39%, F 39%, S 21%", "motion": "shifts SO₃F groups"}, {"frequency_cm-1": 87, "symmetry": "Bg", "relative_intensity": null, "raman_active": true, "kinetic_energy": "O 54%, S 28%, F 18%", "motion": "shifts SO₃F groups"}, {"frequency_cm-1": 88, "symmetry": "Ag", "relative_intensity": null, "raman_active": true, "kinetic_energy": "F 48%, O 40%"}, {"frequency_cm-1": 92, "symmetry": "Ag", "relative_intensity": null, "raman_active": true, "kinetic_energy": "F 49%, O 33%, S 18%", "motion": "shifts SO₃F groups"}, {"frequency_cm-1": 92, "symmetry": "Bg", "relative_intensity": null, "raman_active": true, "kinetic_energy": "O 51%, S 32%, F 17%", "motion": "shifts SO₃F groups"}, {"frequency_cm-1": 94, "symmetry": "Bu (⊥ b)", "relative_intensity": 0, "raman_active": false, "kinetic_energy": "O 44%, Ag 21%, F 21%"}, {"frequency_cm-1": 97, "symmetry": "Au (∥ b)", "relative_intensity": 0, "raman_active": false, "kinetic_energy": "Ag 31%, O 30%, F 20%", "motion": "shifts SO₃F groups"}, {"frequency_cm-1": 101, "symmetry": "Bu (⊥ b)", "relative_intensity": 0, "raman_active": false, "kinetic_energy": "Ag 73%"}, {"frequency_cm-1": 108, "symmetry": "Au (∥ b)", "relative_intensity": 0, "raman_active": false, "kinetic_energy": "O 39%, Ag 28%, F 17%"}, {"frequency_cm-1": 109, "symmetry": "Bu (⊥ b)", "relative_intensity": 0, "raman_active": false, "kinetic_energy": "F 40%, O 35%"}, {"frequency_cm-1": 110, "symmetry": "Bg", "relative_intensity": null, "raman_active": true, "kinetic_energy": "O 52%, F 31%, S 17%"}, {"frequency_cm-1": 110, "symmetry": "Bu (⊥ b)", "relative_intensity": 0, "raman_active": false, "kinetic_energy": "O 39%, F 30%, S 17%", "motion": "shifts SO₃F groups"}, {"frequency_cm-1": 110, "symmetry": "Au (∥ b)", "relative_intensity": 0, "raman_active": false, "kinetic_energy": "F 37%, O 29%, Ag 26%"}, {"frequency_cm-1": 111, "symmetry": "Ag", "relative_intensity": null, "raman_active": true, "kinetic_energy": "O 71%, F 19%", "motion": "turns SO₃F groups"}, {"frequency_cm-1": 114, "symmetry": "Au (∥ b)", "relative_intensity": 0, "raman_active": false, "kinetic_energy": "O 44%, Ag 23%, F 20%"}, {"frequency_cm-1": 114, "symmetry": "Bg", "relative_intensity": null, "raman_active": true, "kinetic_energy": "F 48%, O 41%", "motion": "turns SO₃F groups"}, {"frequency_cm-1": 120, "symmetry": "Bu (⊥ b)", "relative_intensity": 2, "raman_active": false, "kinetic_energy": "Ag 45%, O 25%, F 25%"}, {"frequency_cm-1": 123, "symmetry": "Au (∥ b)", "relative_intensity": 0, "raman_active": false, "kinetic_energy": "Ag 49%, O 34%"}, {"frequency_cm-1": 127, "symmetry": "Bu (⊥ b)", "relative_intensity": 2, "raman_active": false, "kinetic_energy": "O 51%, Ag 34%"}, {"frequency_cm-1": 127, "symmetry": "Au (∥ b)", "relative_intensity": 0, "raman_active": false, "kinetic_energy": "F 45%, O 27%, Ag 19%"}, {"frequency_cm-1": 134, "symmetry": "Bu (⊥ b)", "relative_intensity": 0, "raman_active": false, "kinetic_energy": "O 64%, Ag 21%"}, {"frequency_cm-1": 135, "symmetry": "Ag", "relative_intensity": null, "raman_active": true, "kinetic_energy": "O 77%, S 18%"}, {"frequency_cm-1": 136, "symmetry": "Au (∥ b)", "relative_intensity": 0, "raman_active": false, "kinetic_energy": "O 55%, Ag 29%"}, {"frequency_cm-1": 155, "symmetry": "Ag", "relative_intensity": null, "raman_active": true, "kinetic_energy": "O 79%, S 20%"}, {"frequency_cm-1": 161, "symmetry": "Bg", "relative_intensity": null, "raman_active": true, "kinetic_energy": "O 91%", "motion": "turns SO₃F groups"}, {"frequency_cm-1": 173, "symmetry": "Bg", "relative_intensity": null, "raman_active": true, "kinetic_energy": "O 91%", "motion": "turns SO₃F groups"}, {"frequency_cm-1": 200, "symmetry": "Ag", "relative_intensity": null, "raman_active": true, "kinetic_energy": "O 91%", "motion": "turns SO₃F groups"}, {"frequency_cm-1": 202, "symmetry": "Bg", "relative_intensity": null, "raman_active": true, "kinetic_energy": "O 80%, S 19%"}, {"frequency_cm-1": 211, "symmetry": "Ag", "relative_intensity": null, "raman_active": true, "kinetic_energy": "O 94%", "motion": "turns SO₃F groups"}, {"frequency_cm-1": 217, "symmetry": "Bg", "relative_intensity": null, "raman_active": true, "kinetic_energy": "O 74%, S 25%", "motion": "shifts SO₃F groups"}, {"frequency_cm-1": 217, "symmetry": "Au (∥ b)", "relative_intensity": 7, "raman_active": false, "kinetic_energy": "O 50%, Ag 38%"}, {"frequency_cm-1": 223, "symmetry": "Bu (⊥ b)", "relative_intensity": 6, "raman_active": false, "kinetic_energy": "O 44%, Ag 42%"}, {"frequency_cm-1": 232, "symmetry": "Au (∥ b)", "relative_intensity": 4, "raman_active": false, "kinetic_energy": "O 54%, Ag 31%"}, {"frequency_cm-1": 236, "symmetry": "Bu (⊥ b)", "relative_intensity": 4, "raman_active": false, "kinetic_energy": "O 50%, Ag 36%"}, {"frequency_cm-1": 246, "symmetry": "Au (∥ b)", "relative_intensity": 0, "raman_active": false, "kinetic_energy": "O 57%, Ag 35%"}, {"frequency_cm-1": 247, "symmetry": "Bu (⊥ b)", "relative_intensity": 2, "raman_active": false, "kinetic_energy": "O 55%, Ag 39%"}, {"frequency_cm-1": 251, "symmetry": "Au (∥ b)", "relative_intensity": 1, "raman_active": false, "kinetic_energy": "O 60%, Ag 35%"}, {"frequency_cm-1": 259, "symmetry": "Bu (⊥ b)", "relative_intensity": 1, "raman_active": false, "kinetic_energy": "O 60%, Ag 33%"}, {"frequency_cm-1": 400, "symmetry": "Ag", "relative_intensity": null, "raman_active": true, "kinetic_energy": "O 66%, F 32%", "motion": "bends SO₃F groups"}, {"frequency_cm-1": 402, "symmetry": "Bg", "relative_intensity": null, "raman_active": true, "kinetic_energy": "O 69%, F 29%", "motion": "bends SO₃F groups"}, {"frequency_cm-1": 404, "symmetry": "Ag", "relative_intensity": null, "raman_active": true, "kinetic_energy": "O 69%, F 29%", "motion": "bends SO₃F groups"}, {"frequency_cm-1": 405, "symmetry": "Bg", "relative_intensity": null, "raman_active": true, "kinetic_energy": "O 70%, F 29%", "motion": "bends SO₃F groups"}, {"frequency_cm-1": 408, "symmetry": "Bg", "relative_intensity": null, "raman_active": true, "kinetic_energy": "O 65%, F 32%", "motion": "bends SO₃F groups"}, {"frequency_cm-1": 410, "symmetry": "Au (∥ b)", "relative_intensity": 0, "raman_active": false, "kinetic_energy": "O 63%, F 32%", "motion": "bends SO₃F groups"}, {"frequency_cm-1": 411, "symmetry": "Bu (⊥ b)", "relative_intensity": 0, "raman_active": false, "kinetic_energy": "O 68%, F 29%", "motion": "bends SO₃F groups"}, {"frequency_cm-1": 411, "symmetry": "Au (∥ b)", "relative_intensity": 0, "raman_active": false, "kinetic_energy": "O 70%, F 28%", "motion": "bends SO₃F groups"}, {"frequency_cm-1": 413, "symmetry": "Bu (⊥ b)", "relative_intensity": 0, "raman_active": false, "kinetic_energy": "O 63%, F 32%", "motion": "bends SO₃F groups"}, {"frequency_cm-1": 415, "symmetry": "Ag", "relative_intensity": null, "raman_active": true, "kinetic_energy": "O 71%, F 28%", "motion": "bends SO₃F groups"}, {"frequency_cm-1": 418, "symmetry": "Bg", "relative_intensity": null, "raman_active": true, "kinetic_energy": "O 68%, F 29%", "motion": "bends SO₃F groups"}, {"frequency_cm-1": 419, "symmetry": "Au (∥ b)", "relative_intensity": 0, "raman_active": false, "kinetic_energy": "O 67%, F 28%", "motion": "bends SO₃F groups"}, {"frequency_cm-1": 422, "symmetry": "Ag", "relative_intensity": null, "raman_active": true, "kinetic_energy": "O 72%, F 27%", "motion": "bends SO₃F groups"}, {"frequency_cm-1": 423, "symmetry": "Au (∥ b)", "relative_intensity": 0, "raman_active": false, "kinetic_energy": "O 67%, F 28%", "motion": "bends SO₃F groups"}, {"frequency_cm-1": 424, "symmetry": "Bu (⊥ b)", "relative_intensity": 0, "raman_active": false, "kinetic_energy": "O 71%, F 27%", "motion": "bends SO₃F groups"}, {"frequency_cm-1": 426, "symmetry": "Bu (⊥ b)", "relative_intensity": 0, "raman_active": false, "kinetic_energy": "O 66%, F 28%", "motion": "bends SO₃F groups"}, {"frequency_cm-1": 538, "symmetry": "Ag", "relative_intensity": null, "raman_active": true, "kinetic_energy": "O 57%, F 23%, S 20%", "motion": "bends SO₃F groups"}, {"frequency_cm-1": 539, "symmetry": "Ag", "relative_intensity": null, "raman_active": true, "kinetic_energy": "O 56%, F 26%, S 19%", "motion": "bends SO₃F groups"}, {"frequency_cm-1": 541, "symmetry": "Au (∥ b)", "relative_intensity": 3, "raman_active": false, "kinetic_energy": "O 56%, F 25%, S 18%", "motion": "bends SO₃F groups"}, {"frequency_cm-1": 541, "symmetry": "Bu (⊥ b)", "relative_intensity": 0, "raman_active": false, "kinetic_energy": "O 56%, F 26%, S 18%", "motion": "bends SO₃F groups"}, {"frequency_cm-1": 542, "symmetry": "Bg", "relative_intensity": null, "raman_active": true, "kinetic_energy": "O 57%, F 27%, S 16%", "motion": "bends SO₃F groups"}, {"frequency_cm-1": 542, "symmetry": "Bu (⊥ b)", "relative_intensity": 4, "raman_active": false, "kinetic_energy": "O 57%, F 24%, S 19%", "motion": "bends SO₃F groups"}, {"frequency_cm-1": 546, "symmetry": "Au (∥ b)", "relative_intensity": 0, "raman_active": false, "kinetic_energy": "O 56%, F 27%, S 17%", "motion": "bends SO₃F groups"}, {"frequency_cm-1": 547, "symmetry": "Bg", "relative_intensity": null, "raman_active": true, "kinetic_energy": "O 56%, F 30%", "motion": "bends SO₃F groups"}, {"frequency_cm-1": 561, "symmetry": "Ag", "relative_intensity": null, "raman_active": true, "kinetic_energy": "O 64%, S 26%", "motion": "bends SO₃F groups"}, {"frequency_cm-1": 564, "symmetry": "Ag", "relative_intensity": null, "raman_active": true, "kinetic_energy": "O 64%, S 23%", "motion": "bends SO₃F groups"}, {"frequency_cm-1": 568, "symmetry": "Bu (⊥ b)", "relative_intensity": 8, "raman_active": false, "kinetic_energy": "O 63%, S 27%", "motion": "bends SO₃F groups"}, {"frequency_cm-1": 569, "symmetry": "Bg", "relative_intensity": null, "raman_active": true, "kinetic_energy": "O 67%, S 23%", "motion": "bends SO₃F groups"}, {"frequency_cm-1": 571, "symmetry": "Bg", "relative_intensity": null, "raman_active": true, "kinetic_energy": "O 67%, S 23%", "motion": "bends SO₃F groups"}, {"frequency_cm-1": 572, "symmetry": "Au (∥ b)", "relative_intensity": 4, "raman_active": false, "kinetic_energy": "O 63%, S 25%", "motion": "bends SO₃F groups"}, {"frequency_cm-1": 573, "symmetry": "Bu (⊥ b)", "relative_intensity": 0, "raman_active": false, "kinetic_energy": "O 64%, S 24%", "motion": "bends SO₃F groups"}, {"frequency_cm-1": 574, "symmetry": "Au (∥ b)", "relative_intensity": 0, "raman_active": false, "kinetic_energy": "O 65%, S 24%", "motion": "bends SO₃F groups"}, {"frequency_cm-1": 576, "symmetry": "Ag", "relative_intensity": null, "raman_active": true, "kinetic_energy": "O 73%, S 20%", "motion": "bends SO₃F groups"}, {"frequency_cm-1": 579, "symmetry": "Bg", "relative_intensity": null, "raman_active": true, "kinetic_energy": "O 74%, S 19%", "motion": "bends SO₃F groups"}, {"frequency_cm-1": 583, "symmetry": "Bg", "relative_intensity": null, "raman_active": true, "kinetic_energy": "O 74%, S 19%", "motion": "bends SO₃F groups"}, {"frequency_cm-1": 584, "symmetry": "Ag", "relative_intensity": null, "raman_active": true, "kinetic_energy": "O 73%, S 19%", "motion": "bends SO₃F groups"}, {"frequency_cm-1": 586, "symmetry": "Bu (⊥ b)", "relative_intensity": 4, "raman_active": false, "kinetic_energy": "O 75%, S 18%", "motion": "bends SO₃F groups"}, {"frequency_cm-1": 587, "symmetry": "Au (∥ b)", "relative_intensity": 0, "raman_active": false, "kinetic_energy": "O 75%, S 18%", "motion": "bends SO₃F groups"}, {"frequency_cm-1": 593, "symmetry": "Bu (⊥ b)", "relative_intensity": 0, "raman_active": false, "kinetic_energy": "O 75%, S 17%", "motion": "bends SO₃F groups"}, {"frequency_cm-1": 593, "symmetry": "Au (∥ b)", "relative_intensity": 0, "raman_active": false, "kinetic_energy": "O 74%, S 17%", "motion": "bends SO₃F groups"}, {"frequency_cm-1": 780, "symmetry": "Bu (⊥ b)", "relative_intensity": 12, "raman_active": false, "kinetic_energy": "F 52%, S 39%", "motion": "stretches S–F"}, {"frequency_cm-1": 784, "symmetry": "Au (∥ b)", "relative_intensity": 20, "raman_active": false, "kinetic_energy": "F 51%, S 40%", "motion": "stretches S–F"}, {"frequency_cm-1": 787, "symmetry": "Ag", "relative_intensity": null, "raman_active": true, "kinetic_energy": "F 52%, S 38%", "motion": "stretches S–F"}, {"frequency_cm-1": 793, "symmetry": "Bu (⊥ b)", "relative_intensity": 4, "raman_active": false, "kinetic_energy": "F 53%, S 38%", "motion": "stretches S–F"}, {"frequency_cm-1": 797, "symmetry": "Ag", "relative_intensity": null, "raman_active": true, "kinetic_energy": "F 53%, S 38%", "motion": "stretches S–F"}, {"frequency_cm-1": 801, "symmetry": "Au (∥ b)", "relative_intensity": 3, "raman_active": false, "kinetic_energy": "F 51%, S 39%", "motion": "stretches S–F"}, {"frequency_cm-1": 802, "symmetry": "Bg", "relative_intensity": null, "raman_active": true, "kinetic_energy": "F 50%, S 38%", "motion": "stretches S–F"}, {"frequency_cm-1": 821, "symmetry": "Bg", "relative_intensity": null, "raman_active": true, "kinetic_energy": "F 48%, S 38%", "motion": "stretches S–F"}, {"frequency_cm-1": 1054, "symmetry": "Bu (⊥ b)", "relative_intensity": 18, "raman_active": false, "kinetic_energy": "O 86%", "motion": "stretches S–O"}, {"frequency_cm-1": 1054, "symmetry": "Au (∥ b)", "relative_intensity": 18, "raman_active": false, "kinetic_energy": "O 85%, S 15%", "motion": "stretches S–O"}, {"frequency_cm-1": 1057, "symmetry": "Bg", "relative_intensity": null, "raman_active": true, "kinetic_energy": "O 85%", "motion": "stretches S–O symmetrically"}, {"frequency_cm-1": 1059, "symmetry": "Au (∥ b)", "relative_intensity": 0, "raman_active": false, "kinetic_energy": "O 86%", "motion": "stretches S–O symmetrically"}, {"frequency_cm-1": 1061, "symmetry": "Bu (⊥ b)", "relative_intensity": 3, "raman_active": false, "kinetic_energy": "O 86%", "motion": "stretches S–O symmetrically"}, {"frequency_cm-1": 1061, "symmetry": "Ag", "relative_intensity": null, "raman_active": true, "kinetic_energy": "O 84%, S 16%", "motion": "stretches S–O"}, {"frequency_cm-1": 1064, "symmetry": "Bg", "relative_intensity": null, "raman_active": true, "kinetic_energy": "O 82%, S 17%", "motion": "stretches S–O symmetrically"}, {"frequency_cm-1": 1065, "symmetry": "Ag", "relative_intensity": null, "raman_active": true, "kinetic_energy": "O 85%", "motion": "stretches S–O symmetrically"}, {"frequency_cm-1": 1116, "symmetry": "Ag", "relative_intensity": null, "raman_active": true, "kinetic_energy": "O 59%, S 41%", "motion": "stretches S–O antisymmetrically"}, {"frequency_cm-1": 1128, "symmetry": "Ag", "relative_intensity": null, "raman_active": true, "kinetic_energy": "O 57%, S 42%", "motion": "stretches S–O antisymmetrically"}, {"frequency_cm-1": 1136, "symmetry": "Bu (⊥ b)", "relative_intensity": 100, "raman_active": false, "kinetic_energy": "O 59%, S 40%", "motion": "stretches S–O antisymmetrically"}, {"frequency_cm-1": 1140, "symmetry": "Au (∥ b)", "relative_intensity": 96, "raman_active": false, "kinetic_energy": "O 58%, S 42%", "motion": "stretches S–O antisymmetrically"}, {"frequency_cm-1": 1144, "symmetry": "Au (∥ b)", "relative_intensity": 0, "raman_active": false, "kinetic_energy": "O 59%, S 41%", "motion": "stretches S–O antisymmetrically"}, {"frequency_cm-1": 1145, "symmetry": "Bu (⊥ b)", "relative_intensity": 42, "raman_active": false, "kinetic_energy": "O 58%, S 42%", "motion": "stretches S–O antisymmetrically"}, {"frequency_cm-1": 1203, "symmetry": "Bg", "relative_intensity": null, "raman_active": true, "kinetic_energy": "O 57%, S 43%", "motion": "stretches S–O antisymmetrically"}, {"frequency_cm-1": 1216, "symmetry": "Bg", "relative_intensity": null, "raman_active": true, "kinetic_energy": "O 56%, S 44%", "motion": "stretches S–O antisymmetrically"}, {"frequency_cm-1": 1291, "symmetry": "Bu (⊥ b)", "relative_intensity": 65, "raman_active": false, "kinetic_energy": "O 57%, S 42%", "motion": "stretches S–O antisymmetrically"}, {"frequency_cm-1": 1296, "symmetry": "Bg", "relative_intensity": null, "raman_active": true, "kinetic_energy": "O 57%, S 43%", "motion": "stretches S–O antisymmetrically"}, {"frequency_cm-1": 1298, "symmetry": "Ag", "relative_intensity": null, "raman_active": true, "kinetic_energy": "O 57%, S 43%", "motion": "stretches S–O antisymmetrically"}, {"frequency_cm-1": 1299, "symmetry": "Au (∥ b)", "relative_intensity": 3, "raman_active": false, "kinetic_energy": "O 57%, S 43%", "motion": "stretches S–O antisymmetrically"}, {"frequency_cm-1": 1308, "symmetry": "Au (∥ b)", "relative_intensity": 0, "raman_active": false, "kinetic_energy": "O 57%, S 43%", "motion": "stretches S–O antisymmetrically"}, {"frequency_cm-1": 1311, "symmetry": "Bu (⊥ b)", "relative_intensity": 0, "raman_active": false, "kinetic_energy": "O 57%, S 43%", "motion": "stretches S–O antisymmetrically"}, {"frequency_cm-1": 1317, "symmetry": "Bg", "relative_intensity": null, "raman_active": true, "kinetic_energy": "O 56%, S 44%", "motion": "stretches S–O antisymmetrically"}, {"frequency_cm-1": 1339, "symmetry": "Ag", "relative_intensity": null, "raman_active": true, "kinetic_energy": "O 56%, S 44%", "motion": "stretches S–O antisymmetrically"}]}, "ground_state": {"method": "r²SCAN", "program": "dft", "energy_above_hull_meV_per_atom": 0, "magnetic_order": "ferromagnetic", "kind_of_order_is_decided_in_this_method": false}, "notes_on_the_results": {"notes": ["The second strongest line, at 1140 cm⁻¹, is 96% as strong as the strongest, so a small error could make them change places.", "The Born charges, as means over directions and each element's atoms, are 2.52 for Ag, 3.80 for S, −1.41 for O and −0.82 for F. A line's dipole needn't follow from the mean Born charges, since their principal values run from 1.78 to 3.04 for Ag, from 2.47 to 5.87 for S, from −3.50 to −0.44 for O and from −1.46 to −0.41 for F.", "The remaining notes are on the crystal's structure and ground state.", "The magnetic order is undecided, since the lowest states are too close to rank with confidence.", "Without a U, the gap in r²SCAN of a compound with moments on an open d shell can be several times too narrow."]}, "run_times": {"this_property": ["r²SCAN finite-difference Γ-point phonons with their ground state (44 atoms, 36 k-points, spin-polarised): 80 min on 16 vCPUs (AMD EPYC).", "r²SCAN single point with Berry-phase polarisation, 67 runs (44 atoms, 100 k-points, spin-polarised): 4.9 to 14 min each on 16 vCPUs (AMD EPYC), summing to 11 h.", "HSE06 single point (44 atoms, 18 k-points, spin-polarised): 2.2 min on 16 vCPUs (AMD EPYC).", "HSE06 DFPT permittivity and Born charges with their ground state (44 atoms, 18 k-points, further k-points of its own for the field's response, spin-polarised): 21 min on 32 vCPUs (AMD EPYC).", "Together these used 209 vCPU-hours."]}}